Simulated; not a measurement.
{"formula": "Ba2Nb3WO12", "space_group": "R-3m", "property": "Bader charges", "method": {"name": "r²SCAN+U (U = 3 eV on W), with Bader's analysis of the density", "program": "our DFT code", "known_error": "In our tests on over 100 crystals, our DFT code's and VASP's mean charges of an element differed by 0.01 e in the median, and by about 0.3 e at most, in perchlorates, where our DFT code's match a calculation with all the electrons."}, "notes": ["A Bader charge is not an oxidation state: in a salt it's usually smaller, and in an alloy it also counts how the atoms share the space.", "Our own script averages the atoms' charges, and gives any maximum of the density on a bond between two like atoms of a non-metal or metalloid to those atoms.", "The values leave out spin–orbit coupling.", "The remaining notes are on the crystal's structure and ground state.", "The gap in r²SCAN+U may be too narrow, but a U on Mo or W can also open a gap in a crystal that is really a metal.", "The magnetic orders were compared without spin–orbit coupling, which is strong on W, and can change which is lowest.", "r²SCAN+U can choose the wrong magnetic order, or give one to a crystal that really has none.", "A U can give moments to a compound with one d electron that really has none, as it does the metal SrVO₃, and VO₂, whose ions really pair."], "caution": "The crystal's structure or ground state is in some doubt; see the notes after the results.", "values": {"mean_charges_e": {"Ba": 1.67, "Nb": 2.91, "W": 2.95, "O": -1.25}, "mean_basin_volumes_Å3": {"Ba": 29.7, "Nb": 8.8, "W": 9.6, "O": 15.2}}, "structure": {"cell": {"a": 7.42, "c": 17.767}, "sites": [["Ba", "6c", 0, 0, 0.3267], ["Nb", "9d", 0.5, 0, 0.5], ["W", "3a", 0, 0, 0], ["O", "18h", 0.1225, 0.8775, 0.1931], ["O", "18h", 0.1293, 0.8707, 0.9413]], "relaxed_in": "r²SCAN+U (U = 3 eV on W)", "starting_structure": "a calculated one from the Alexandria database"}, "ground_state": {"method": "r²SCAN+U", "program": "our DFT code", "energy_above_hull_meV_per_atom": 120, "magnetic_order": "antiferromagnetic"}, "notes_on_the_results": {"notes": ["The remaining notes are on the crystal's structure and ground state.", "The spins lie 7.3 Å or more apart and hardly couple, so they would be paramagnetic at all but the lowest temperatures.", "The ground state's band edges weren't searched for again with spin–orbit coupling, so its gap with that may be too wide."]}, "run_times": {"this_property": ["Our DFT code, r²SCAN+U single point with Bader charges (36 atoms, 98 k-points, spin-polarised): 35 s on 16 vCPUs (AMD EPYC)."]}}